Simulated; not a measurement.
{"formula": "KTl3Mo2O8", "space_group": "P-3m1", "property": "band gap", "method": {"name": "HSE06, without phonons or spin–orbit coupling, but for the values that name the coupling", "program": "dft"}, "notes": ["The change that spin–orbit coupling makes to the gap is from HSE06 made self-consistent with it."], "values": {"band_gap_eV": 4.36, "gap_type": "indirect", "valence_top_at": "Γ", "conduction_bottom_at": "A", "least_direct_gap_eV": 4.59, "least_direct_gap_at": "Γ", "band_gap_with_spin_orbit_eV": 4.13, "least_direct_gap_with_spin_orbit_eV": 4.38}, "structure": {"cell": {"a": 6.189, "c": 8.133}, "sites": [["K", "1a", 0, 0, 0], ["Tl", "1b", 0, 0, 0.5], ["Tl", "2d", "1/3", "2/3", 0.1783], ["Mo", "2d", "1/3", "2/3", 0.6923], ["O", "2d", "1/3", "2/3", 0.4741], ["O", "6i", 0.1785, 0.8215, 0.7672]], "relaxed_in": "r²SCAN", "starting_structure": "a calculated one from the Alexandria database"}, "ground_state": {"method": "r²SCAN", "program": "dft", "energy_above_hull_meV_per_atom": 0, "band_gap_eV": 3.62, "band_gap_with_spin_orbit_eV": 3.4, "magnetic_order": "none"}, "notes_on_the_results": {"on_the_method": {"known_error": "In our tests on 35 oxides of early transition metals to which it gave over 4 eV, HSE06's gap was always wider than the measured one, mostly an edge of absorption, by 1.0 eV on average."}}, "run_times": {"this_property": ["HSE06 single point with band energies (14 atoms, 18 k-points, bands at 1 k-point): 14 s on 16 vCPUs (Intel Xeon).", "HSE06 single point (14 atoms, 18 k-points): 14 s on 16 vCPUs (Intel Xeon).", "HSE06+SOC single point (14 atoms, 18 k-points): 70 s on 16 vCPUs (Intel Xeon).", "Together these used 26 vCPU-minutes."]}}